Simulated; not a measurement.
{"formula": "MgPH", "space_group": "C2", "property": "refractive index and optical absorption", "method": {"name": "r²SCAN by independent particles, moved to HSE06's gap, without excitons, local fields, phonons or spin–orbit coupling", "program": "dft", "known_error": "In our tests on 54 crystals with direct gaps over 1.2 eV, it missed the refractive index measured below the gap by 3% on average, while Abbe numbers were about a quarter too high, and absorption near the edge was often only half the measured."}, "notes": ["The onsets share the error of HSE06's gap. In our tests on 150 semiconductors to which it gave 1 to 4 eV, HSE06 missed the measured gap by 0.3 eV on average, and was up to about 1 eV too narrow in ionic ones.", "The remaining notes are on the crystal's structure and ground state.", "The gap in r²SCAN is typically 20 to 30% too narrow, by our tests."], "structure": {"cell": {"a": 7.023, "b": 4.036, "c": 7.796, "beta": 109.55}, "sites": [["Mg", "4c", 0.1098, 0, 0.3459], ["P", "2a", 0, 0.8889, 0], ["P", "2b", 0, 0.4968, 0.5], ["H", "4c", 0.1507, 0.6473, 0.0122]], "relaxed_in": "r²SCAN", "starting_structure": "a calculated one from the Open Quantum Materials Database"}, "values": {"refractive_index_at_long_wavelengths": 2.34, "electronic_permittivity": 5.49, "refractive_index_at_589_nm": 2.51, "refractive_index_at_589_nm_by_polarisation": {"nearly perpendicular to the ab plane": 2.47, "along b": 2.51, "at 9° from a": 2.54}, "birefringence_at_long_wavelengths": 0.064, "birefringence_at_589_nm": 0.073, "abbe_number": 11, "onset_of_direct_absorption_at_1_per_μm_eV": 3.32, "onset_above_band_gap_eV": 0.47, "onset_of_direct_absorption_at_10_per_μm_eV": 3.76, "direct_absorption_at_589_nm_per_μm": 0, "efficiency_of_an_ideal_solar_cell_0.5_μm_thick_by_direct_absorption_percent": 1.8}, "ground_state": {"method": "r²SCAN", "program": "dft", "energy_above_hull_meV_per_atom": 27, "magnetic_order": "none"}, "notes_on_the_results": {"notes": ["Every transition is moved up by 0.19 eV, which makes the least direct gap 3.28 eV, as in HSE06. The band gap in HSE06 is 2.86 eV, and without phonons nothing is absorbed between the two.", "The transition across r²SCAN's least direct gap, at Γ, is allowed: its Kane energy 2|p|²/m is 5.30 eV, as a mean over polarisations. That is summed over the 2 transitions within about 0.03 eV of the lowest.", "The polarisations' onsets lie close together: their spread, from where one reaches 1 per μm to where all do, is 0.08 eV.", "Up to 10 eV, the mean ε₂, smoothed by 0.1 eV, has a peak of 12 at 4.7 eV.", "Sunlight (AM1.5G) offers 2.7 mA/cm² above the band gap of 2.86 eV, of which a film 500 nm thick on a mirror, with no reflection at its front, absorbs 0.8 by direct transitions. With only the radiative loss of a perfect absorber with that gap, a film's efficiency would be 1.8%. With so indirect a gap a real film also absorbs with a phonon's help, as silicon does, and could be far more efficient."]}, "run_times": {"this_property": ["HSE06 single point with band energies (6 atoms, 100 k-points, bands at 2 k-points): 4 s on 16 vCPUs (Intel Xeon 6975P-C).", "r²SCAN single point with independent-particle optics (6 atoms, 192 k-points, 38 bands, k·p interpolation between the k-points): 37 s on 4 vCPUs (Intel Xeon).", "r²SCAN single point with independent-particle optics (6 atoms, 192 k-points, 1 k-point for the optics, 11 empty bands): 12 s on 4 vCPUs (Intel Xeon).", "Together these used 4.3 vCPU-minutes."]}}